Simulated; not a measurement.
{"formula": "Na8BaSr3", "space_group": "P3m1", "property": "optical response and colour of a metal", "method": {"name": "r²SCAN", "program": "dft", "known_error": "In our tests on 21 metals, its reflectance near 633 nm missed the measured one by 4 percentage points in the median, but by 19 to 28 in copper, TiN and AuAl₂, and in an earlier test by 38 in VN."}, "notes": ["The spectrum is that of independent particles, without local fields or spin–orbit coupling. The free electrons' damping isn't calculated, but taken as 0.1 eV. The transitions between bands are smeared by 0.1 eV, and their lifetimes, which would smooth peaks and dips, are left out.", "A reflectance is a flat surface's at normal incidence, and the colour is that of its mirror reflection in daylight. They and ε are means over polarisations. The film is free-standing and has that mean ε, and the sunlight is AM1.5G. The sphere is far smaller than the wavelength, and a value for a range is a mean over photon energy.", "The lowest plasmon is taken as the first energy at which ε₁ rises through zero with an ε₂ under 2, or under 5 if that zero is sharp. The strongest peak of energy loss can lie far higher."], "values": {"unscreened_plasma_energy_of_free_electrons_eV": 3.13, "least_unscreened_plasma_energy_over_polarisations_eV": 2.43, "polarisation_of_plasmon_and_onset": "across c", "lowest_plasmon_eV": 6.33, "interband_onset_eV": null, "reflectance_percent": {"450 nm": 75, "550 nm": 82, "633 nm": 83, "650 nm": 84}, "permittivity_at_633_nm": {"ε1": -8.3, "ε2": 2.6}, "interband_ε2": {"0.5 eV": 72, "0.75 eV": 28, "1 eV": 14, "1.25 eV": 7.9, "1.5 eV": 5.0, "2 eV": 2.3, "3 eV": 1.2, "5 eV": 0.59}, "plasmonic_quality_−ε1/ε2_at_633_nm": 3.2, "colour_CIELAB": {"L*": 93, "a*": -1, "b*": 5, "C*": 5}, "sunlight_absorbed_by_an_opaque_piece_percent": 18, "daylight_through_a_10_nm_film_percent": 72, "width_of_hyperbolic_range_eV": 0.0, "absorption_of_a_small_sphere_in_water_um2_per_um3": {"400 to 700 nm": 111, "700 to 1350 nm": 4.6}, "mean_interband_ε2_from_800_to_2500_nm": 20}, "structure": {"cell": {"a": 7.234, "c": 11.762}, "sites": [["Na", "1a", 0, 0, 0], ["Na", "1a", 0, 0, 0.4999], ["Na", "3d", 0.1693, 0.8307, 0.2483], ["Na", "3d", 0.8295, 0.1705, 0.7542], ["Ba", "1b", "1/3", "2/3", 0.5647], ["Sr", "1b", "1/3", "2/3", 0.9424], ["Sr", "1c", "2/3", "1/3", 0.0638], ["Sr", "1c", "2/3", "1/3", 0.4336]], "relaxed_in": "r²SCAN", "starting_structure": "a calculated one from the Alexandria database"}, "ground_state": {"method": "r²SCAN", "program": "dft", "energy_above_hull_meV_per_atom": 1, "magnetic_order": "none"}, "notes_on_the_results": {"notes": ["The free electrons' plasma energy is 3.13 eV (3.4 across c and 2.4 along c). The plasmon is given for light polarised across c, where the crystal conducts best. With the transitions between bands, the lowest plasmon lies at 6.33 eV, where that polarisation's ε₁ rises through zero and ε₂, with the free electrons' part, is 0.35. By axis, the lowest plasmons are: 6.33 eV across c and 6.37 eV (a zero at 0.12 eV is too damped) along c.", "For light polarised across c, the ε₂ of the transitions between bands is already over 1 at 0.3 eV, the lowest energy that is looked at, so no onset is given. But it falls under 1 higher up. Counting only energies below 5 eV, it stays there longest from 3.56 eV, and that stretch lasts up to 21 eV, as far as is looked. A clear window, in which it stays under 1 just above the plasmon, is looked for only where the plasmon lies under 5 eV.", "Between 0.5 and 5 eV, a small sphere of it in water absorbs with its most prominent peak at 2.76 eV, where its cross-section for each volume is 235 μm² per μm³ and ε is −3.7 + 1.1i for the polarisation that absorbs most. The sphere's plasmon needs ε₁ near −3.5 and a small ε₂."]}, "run_times": {"this_property": ["r²SCAN single point with independent-particle optics (12 atoms, 144 k-points, 216 bands, k·p interpolation between the k-points): 2.4 min on 4 vCPUs (AMD EPYC)."]}}